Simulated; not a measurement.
{"formula": "Tl4InBr7", "space_group": "C2/m", "property": "effective masses", "method": {"name": "r²SCAN+rVV10 without spin–orbit coupling or phonons, as the bare bands' conductivity masses, averaged over each edge's carriers at 300 K", "program": "The DFT code and BoltzTraP2 26.3.1", "known_error": "In our tests against HSE06 with spin–orbit coupling, r²SCAN's mean masses were 8% off for the electrons of 12 semiconductors and 13% off for the holes of nine, which were mostly too light."}, "notes": ["A carrier's mass is the harmonic mean over directions.", "The distance to the next band is the least at one k-point, among the states within 0.1 eV of the edge.", "Spin–orbit coupling on its heavy atoms can change the masses markedly.", "Coordinates of k are in the reciprocal axes of the conventional cell.", "The remaining notes are on the crystal's structure and ground state.", "Without spin–orbit coupling, the gap in r²SCAN+rVV10 of a halide of Tl or Pb is typically about 10% too narrow."], "caution": "The crystal's structure or ground state is in some doubt; see the notes after the results.", "values": {"electron_mass_mₑ": 0.92, "electron_masses_by_direction_mₑ": {"along b": 0.6, "at 9° from a": 1.0, "at 9° from the normal to the ab plane": 1.7}, "electron_density_of_states_mass_mₑ": 0.93, "effective_density_of_conduction_states_at_300_K_per_cm3": 2.2e+19, "conduction_bottom_at": "Γ", "distance_to_the_next_conduction_band_eV": 1.24, "hole_mass_mₑ": 1.4, "hole_masses_by_direction_mₑ": {"at 6° from [10−1]": 0.63, "at 17° from [101]": 3.7, "along b": 4.2}, "hole_density_of_states_mass_mₑ": 2.5, "effective_density_of_valence_states_at_300_K_per_cm3": 1e+20, "valence_top_at": "near k = (0.2, 0, 0.12)", "distance_to_the_next_valence_band_eV": 0.28}, "structure": {"cell": {"a": 15.652, "b": 5.52, "c": 10.917, "beta": 119.58}, "sites": [["Tl", "4i", 0.273, 0, 0.6814], ["Tl", "4i", 0.4295, 0, 0.2452], ["In", "2a", 0, 0, 0], ["Br", "2b", 0, 0.5, 0], ["Br", "4i", 0.068, 0, 0.2749], ["Br", "4i", 0.1785, 0, 1.0361], ["Br", "4i", 0.3548, 0, 0.4665]], "relaxed_in": "r²SCAN+rVV10", "starting_structure": "a calculated one from the Alexandria database"}, "ground_state": {"method": "r²SCAN+rVV10", "program": "dft", "energy_above_hull_meV_per_atom": 55, "magnetic_order": "none"}, "notes_on_the_results": {"notes": ["The remaining notes are on the crystal's structure and ground state.", "The crystal's relaxation moved far from the starting structure."]}, "run_times": {"this_property": ["r²SCAN+rVV10 single point with band energies, 5 runs (12 atoms, 30 k-points): from 9 s (bands at 43 k-points) to 62 s (bands at 320 k-points) on 16 vCPUs (Intel Xeon), summing to 3.0 min.", "r²SCAN+rVV10 single point with band energies (12 atoms, 30 k-points, bands at 1 k-point): 11 s on 4 vCPUs (Intel Xeon).", "BoltzTraP2, band interpolation and Boltzmann transport (12 atoms, 5 bands, 550 irreducible k-points): 5 s on 4 vCPUs (AMD EPYC).", "Together these used 49 vCPU-minutes."]}}